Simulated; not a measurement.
{"formula": "Ta2Co3Ir3", "space_group": "Pmmm", "property": "magnetic moments under pressure", "method": {"name": "r²SCAN, from cells of slightly less and more volume with the shape and atoms relaxed, at 0 K", "program": "dft", "known_error": "In our tests of r²SCAN on three strongly magnetic metals, the net moment's fall with pressure was within 12% of the measured one in two of them, but three times too small in YFe₂, and in 29 crystals whose d ln m/d ln V was 1 or more, another meta-GGA found no magnetic order in half, and typically differed by a factor of two in the rest."}, "notes": ["The values leave out spin–orbit coupling.", "The remaining notes are on the crystal's structure and ground state.", "r²SCAN puts the magnetic metals Cr, Fe and Co too low in energy beside many of their compounds, so one that has been made can seem unstable, most of all where that element is among its competing phases.", "r²SCAN can give a metal moments that are too large, or that the real one lacks, and can choose the wrong order."], "values": {"log_moment_slope_with_log_volume": 3.79, "hydrostatic_bulk_modulus_GPa": 256}, "structure": {"cell": {"a": 3.807, "b": 3.829, "c": 7.468}, "sites": [["Ta", "2q", 0, 0, 0.244], ["Co", "1b", 0.5, 0, 0], ["Co", "2t", 0.5, 0.5, 0.2467], ["Ir", "1d", 0.5, 0, 0.5], ["Ir", "1e", 0, 0.5, 0], ["Ir", "1g", 0, 0.5, 0.5]], "relaxed_in": "r²SCAN", "starting_structure": "a calculated one from the Alexandria database"}, "ground_state": {"method": "r²SCAN", "program": "dft", "energy_above_hull_meV_per_atom": 20, "magnetic_order": "antiferromagnetic"}, "notes_on_the_results": {"notes": ["With 2% less and more volume (steps of 0.02 in ln V), and the shape and atoms relaxed, in the same magnetic order, the pressure changes by +5.29 and −4.95 GPa, which is a bulk modulus of 256 GPa. Each 1% of volume changes a by 0.47%, b by 0.33% and c by 0.20%.", "The integral of the spin density's size, which is 0.62 μB per atom, changes by −8.56% when squeezed and by +6.61% when stretched, so d ln m/d ln V is 3.79."]}, "run_times": {"this_property": ["r²SCAN relaxation in a fixed cell, 6 runs (16 atoms, 392 k-points, spin-polarised): from 51 s (2 steps) to 77 s (4 steps) on 16 vCPUs (AMD EPYC), summing to 6.0 min."]}}